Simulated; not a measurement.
{"formula": "Ba2Sr5Mg", "space_group": "Pbam", "property": "orbital make-up of the electronic states", "method": {"name": "r²SCAN, with Löwdin's projections of the states", "program": "our DFT code", "known_error": "In our tests on 61 crystals, our DFT code and VASP agreed within 0.05 eV on a centre and 1 point on a share nine times in ten, but another choice of orbitals often changes a share by 10 to 60% of itself, and typically moves a centre by 0.1 eV, or by 0.3 for an early metal's d and 0.7 for a metal's p."}, "notes": ["Our DFT code projects the states on free atoms' orbitals, made orthogonal by Löwdin's method, and our own script averages over energy, so counts and shares are approximate.", "A shell's centre is the mean energy of the middle 80% of its filled states, over all its element's atoms, and its marks are the means around their 10% and 90% points. Its count includes its share of the bonds, so a formally empty shell has one too.", "Energies are from the Fermi level, and states are counted down to −17 eV. A shell may have gaps between its marks, so its centre is a mean and needn't be a level. Weight in a distant band can pull a mark far out, and the centre too.", "Densities of states are of both spins, and are converged to about 5%, except beside narrow peaks and in dips. Those at the Fermi level are averaged over about 0.1 eV, so beside a steep edge they take in its tail.", "The rest of the states lies in shells that aren't named, such as most elements' outer s, or in no orbital, as between the atoms. Most metals' empty p shells aren't projected on, so their neighbours' counts and shares take in part of that weight.", "The empty d shells of Ba and Sr are projected on for the shares, and not for the counts.", "The d shells of Ba and Sr are wide enough to take in part of the neighbours' states, so their weight at the Fermi level can be too high.", "These states are calculated without spin–orbit coupling, which would split Ba 5p."], "caution": "The crystal's structure or ground state is in some doubt; see the notes after the results.", "structure": {"cell": {"a": 10.482, "b": 18.816, "c": 4.418}, "sites": [["Ba", "4g", 0.2076, 0.3856, 0], ["Sr", "2b", 0, 0, 0.5], ["Sr", "4g", 0.1975, 0.6148, 0], ["Sr", "4h", 0.006, 0.2243, 0.5], ["Mg", "2d", 0, 0.5, 0.5]], "relaxed_in": "r²SCAN", "starting_structure": "a calculated one from the Alexandria database"}, "values": {"filled_shells": {"Ba 5p": {"electrons_per_atom": 6.0, "centre_eV": -14.49, "lower_mark_eV": -14.6, "upper_mark_eV": -14.4}}, "states_at_the_fermi_level_per_eV_per_atom": 1.0, "mean_states_per_eV_per_atom_in_ranges_from_the_fermi_level": {"−1.5 to 0 eV": 0.86, "−0.3 to 0 eV": 1.03, "0 to 0.3 eV": 0.91, "0 to 1.5 eV": 1.42}, "shares_at_the_fermi_level_percent": {"Sr 4d": 52, "Ba 5d": 31, "the rest": 17}, "states_at_the_fermi_level_per_eV_per_atom_of_its_element": {"Ba 5d": 1.24, "Sr 4d": 0.83}}, "ground_state": {"method": "r²SCAN", "program": "our DFT code", "energy_above_hull_meV_per_atom": 25, "magnetic_order": "ferrimagnetic"}, "notes_on_the_results": {"notes": ["Within 1.5 eV of the Fermi level the density of states, per eV and atom and averaged over about 0.1 eV, is highest (1.89) at +1.40 eV. Within 1.5 eV of the Fermi level it is lowest (0.59) at −1.45 eV.", "The remaining notes are on the crystal's structure and ground state.", "DFT often gives a metal weak moments that the real one lacks, so this one's may not be real."]}, "run_times": {"this_property": ["Our DFT code, r²SCAN single point with density of states, 6 runs (16 atoms, 420-point k-mesh for the density of states, spin-polarised): from 9.5 min to 49 min (both of those: 96 k-points) on 16 vCPUs (AMD EPYC), summing to 2.4 h.", "Our DFT code, r²SCAN single point with density of states, 2 runs (16 atoms, 180 k-points, 420-point k-mesh for the density of states, spin-polarised): 14 to 17 min each on 32 vCPUs (AMD EPYC).", "Together these used 55 vCPU-hours.", "Of these, the runs added for the analysis of the shells (methods run: r²SCAN) used 28 vCPU-hours.", "Of these, the runs added for the analysis of the Fermi level (methods run: r²SCAN) used 27 vCPU-hours.", "A calculation may also rest on runs that weren't added for it."]}}